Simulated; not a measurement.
{"formula": "LaP5", "space_group": "P2_1/m", "property": "refractive index and optical absorption", "method": {"name": "r²SCAN by independent particles, moved to HSE06's gap, without excitons, local fields, phonons or spin–orbit coupling", "program": "dft", "known_error": "In our tests on 54 crystals with direct gaps over 1.2 eV, it missed the refractive index measured below the gap by 3% on average, while Abbe numbers were about a quarter too high, and absorption near the edge was often only half the measured."}, "notes": ["r²SCAN misplaces the f levels of La, so the transitions from or to them are unreliable.", "Coordinates of k are in the reciprocal axes of the conventional cell.", "The remaining notes are on the crystal's structure and ground state.", "A crystal with this formula and space group has been made, but this one began from another, predicted structure, and needn't have the same arrangement of atoms."], "caution": "Some of these results are doubtful; see the notes after them.", "values": {"refractive_index_at_long_wavelengths": 3.25, "electronic_permittivity": 10.6, "refractive_index_at_589_nm": 3.81, "refractive_index_at_589_nm_by_polarisation": {"at 28° from a": 3.76, "at 42° from c": 3.83, "along b": 3.83}, "birefringence_at_long_wavelengths": 0.189, "birefringence_at_589_nm": 0.066, "abbe_number": null, "onset_of_direct_absorption_at_1_per_μm_eV": 1.38, "onset_above_band_gap_eV": 0.93, "onset_of_direct_absorption_at_10_per_μm_eV": 2.16, "direct_absorption_at_589_nm_per_μm": 8.5, "efficiency_of_an_ideal_solar_cell_0.5_μm_thick_by_direct_absorption_percent": 5.2}, "structure": {"cell": {"a": 5.065, "b": 9.698, "c": 5.564, "beta": 103.58}, "sites": [["La", "2e", 0.0239, 0.25, 0.3619], ["P", "2e", 0.3001, 0.25, 0.9193], ["P", "4f", 0.2983, 0.5355, 0.3953], ["P", "4f", 0.3837, 0.589, 0.0445]], "relaxed_in": "r²SCAN", "starting_structure": "a calculated one from the Alexandria database"}, "ground_state": {"method": "r²SCAN", "program": "dft", "energy_above_hull_meV_per_atom": 0, "magnetic_order": "none"}, "notes_on_the_results": {"notes": ["Every transition is moved up by 0.42 eV, which makes the least direct gap 1.35 eV, as in HSE06. The band gap in HSE06 is 0.45 eV, and without phonons nothing is absorbed between the two.", "The transition across r²SCAN's least direct gap, at the zone-boundary point k = (0.5, 0, 0), is weak: its Kane energy 2|p|²/m is 0.22 eV, as a mean over polarisations. The first transition at that point whose mean Kane energy is 1 eV or more lies 1.31 eV higher.", "Some polarisation reaches 1 per μm at 1.35 eV, and at 1.70 eV all of them do, a spread of 0.36 eV. The first polarisation lies at 5° from c and the last nearly perpendicular to the bc plane, 83° apart.", "Up to 8 eV, the mean ε₂, smoothed, has peaks of 13 at 4.2 eV and 14 at 5.5 eV.", "Light of 589 nm lies above the direct gap, so the index there is the real part of a complex one, which we haven't tested and which can change fast with the wavelength. The mean index rises by 0.0615 from 656 to 486 nm, for an Abbe number of 45.7, which doesn't count, since the crystal absorbs at or near those wavelengths.", "Sunlight (AM1.5G) offers 66.8 mA/cm² above the band gap of 0.45 eV, of which a film 500 nm thick on a mirror, with no reflection at its front, absorbs 32.1 by direct transitions. With only the radiative loss of a perfect absorber with that gap, a film's efficiency would be 5.2%. With so indirect a gap a real film also absorbs with a phonon's help, as silicon does, and could be far more efficient.", "The onsets share the error of HSE06's gap. In our tests on 27 semiconductors to which it gave under 1 eV, HSE06 missed the measured gap by 0.2 eV on average.", "The remaining notes are on the crystal's structure and ground state.", "In r²SCAN, a gap as narrow as this crystal's is often half the real one, or less."]}, "run_times": {"this_property": ["HSE06 single point with band energies (12 atoms, 72 k-points, bands at 6 k-points): 23 s on 16 vCPUs (AMD EPYC).", "r²SCAN single point with independent-particle optics, 2 runs (12 atoms, 126 k-points): 23 s (1 k-point for the optics, 42 empty bands) and 11 min (75 empty bands) on 4 vCPUs (AMD EPYC).", "Together these used 50 vCPU-minutes."]}}